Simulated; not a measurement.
{"material": "amorphous Ta₇₅Ba₂₅ oxide", "family": "amorphous high-κ oxides", "design": {"base": "Ta", "second": "Ba", "second_percent": 25, "third": null, "third_percent": 0, "fourth": null, "fourth_percent": 0, "nitrogen": 0}, "nominal_atomic_percent": {"Ba": 8.0, "O": 68.0, "Ta": 24.0}, "method": "One cell of this glass, which learned potentials quenched from the melt and DFT then relaxed. One cell's values scatter about the glass's. Springs kept the hot anions from pairing. So fast a quench leaves more disorder than a real glass has, and the composition may really crystallise or unmix. VASP then calculated the cells in r²SCAN+rVV10 at one k-point, without spin. A cell counts as relaxed if no force is over 0.15 eV/Å. A learned potential proposes how the ions follow a strain or a field, and directions in which it slides are pinned. That can leave one cell's modulus a fifth too high. The moduli are Voigt's averages, an upper bound. Neighbours are counted within 1.32 times the cation's usual distance to its three nearest anions, and their means are over the cations. The mean bond length averages each kind of bond's median. The formation energy is from the elements' crystals and molecules, whose runs had their own cutoff and k-meshes, with no correction. The electrons' responses are plain r²SCAN's. The spectrum is of independent electrons on a finer mesh, with the empty bands raised by HSE06's shift. Tauc's line is fitted where α is 30,000 to 200,000 per cm, and no gap is given where it ends well below the cells' lowest transitions. The index is at 633 nm, from ε∞ in a finite field, with that spectrum's dispersion.", "check_against_measurements": {"summary": "Against measurements on dense films and bulk glasses of oxides and oxynitrides, this method's mean error, and its root-mean-square error in a change, were: density 1% low and 5% (45 cases); Young's modulus 18% low and 21% (29 cases); index 1% high and 3% (34 cases); dielectric constant κ 3% low and 37% (76 cases); Tauc gap 13% low and 23% (31 cases, and 1 with no value). Over amorphous materials of all sorts, they were 1% high and 2% for 50 bond lengths, and 1% high and 13% for 53 coordination numbers. No formation energy or thermal conductivity was compared.", "properties": {"density": {"bar": "met", "least_change_taken_as_resolved": "12%"}, "Young's modulus": {"bar": "missed, with an error in a change of 21% (23% among films), against a bar of 11% and 64% for predicting no change", "least_change_taken_as_resolved": "26%"}, "refractive index": {"bar": "missed, with an error in a change of 4.1% among films, against a bar of 3.5% and 19% for predicting no change", "least_change_taken_as_resolved": "7%"}, "dielectric constant κ": {"bar": "missed, with an error in a change of 37% (45% among films), against a bar of 15% and 90% for predicting no change", "least_change_taken_as_resolved": "57%"}, "Tauc gap": {"bar": "missed, with an error in a change of 23%, against a bar of 9% and 39% for predicting no change", "least_change_taken_as_resolved": "26%"}, "mean bond length": {"bar": "missed, with an error in a change of 2.7% among films, against a bar of 2% and 22% for predicting no change", "least_change_taken_as_resolved": "4%"}, "mean coordination number": {"bar": "missed, with an error in a change of 13% (15% among films), against a bar of 10% and 69% for predicting no change", "least_change_taken_as_resolved": "17%"}}}, "atoms_in_the_cell": {"Ba": 8, "O": 68, "Ta": 24}, "density_g_per_cm3": 7.178, "youngs_modulus_gpa": 59.991, "mean_coordination": 6.281, "mean_bond_length_angstrom": 2.252, "formation_energy_ev_per_atom": -3.149, "bulk_modulus_gpa": 64.64, "shear_modulus_gpa": 22.296, "failures": [], "structure_from_the_learned_potential": {"cubic_cell_side_angstrom": 11.592, "positions_angstrom": {"Ba": [[3.516, 8.98, 2.023], [7.264, 3.945, 4.94], [7.537, 2.79, 0.132], [7.133, 10.297, 0.118], [11.136, 3.355, 3.605], [9.608, 8.097, 3.159], [0.139, 7.691, 11.107], [7.632, 0.088, 7.432]], "O": [[5.436, 10.335, 6.182], [8.624, 7.309, 9.347], [3.126, 4.463, 8.496], [11.562, 9.18, 9.111], [5.454, 3.541, 9.683], [2.619, 6.675, 4.21], [2.807, 1.926, 2.723], [3.622, 7.288, 0.176], [4.204, 4.522, 1.049], [7.922, 9.187, 7.622], [10.418, 10.486, 3.584], [11.203, 0.503, 0.077], [4.258, 6.291, 6.988], [4.779, 8.594, 4.495], [10.885, 9.524, 1.159], [5.102, 5.682, 4.509], [3.505, 3.653, 5.28], [10.977, 4.953, 7.746], [4.714, 6.095, 9.997], [9.516, 6.883, 6.509], [5.459, 6.939, 2.105], [0.831, 2.995, 8.146], [1.312, 7.76, 2.005], [0.933, 3.192, 0.8], [2.755, 1.372, 6.334], [2.114, 4.627, 2.642], [10.039, 10.887, 6.406], [6.564, 7.488, 6.008], [6.885, 5.318, 0.157], [11.418, 5.562, 1.677], [1.506, 5.301, 6.226], [0.264, 1.023, 3.102], [5.034, 1.42, 7.997], [10.257, 2.938, 10.485], [9.292, 2.201, 8.105], [2.74, 1.241, 9.175], [9.419, 1.322, 4.408], [5.491, 3.793, 6.963], [1.713, 10.736, 7.647], [3.037, 8.638, 6.715], [6.783, 5.902, 8.149], [7.797, 6.268, 3.764], [8.721, 7.978, 0.633], [5.659, 1.587, 5.153], [7.361, 2.389, 2.8], [6.276, 7.715, 11.043], [9.777, 3.392, 1.446], [9.072, 0.215, 1.734], [4.567, 9.782, 11.156], [7.449, 11.223, 4.79], [6.346, 11.353, 2.55], [1.198, 11.155, 4.973], [5.797, 0.91, 10.697], [8.67, 0.354, 10.183], [2.617, 8.494, 9.45], [1.573, 10.765, 2.097], [0.997, 6.754, 8.197], [11.422, 6.311, 4.411], [0.771, 4.983, 10.381], [11.562, 1.706, 6.145], [11.449, 0.61, 8.724], [6.931, 8.961, 3.437], [5.272, 8.553, 8.459], [9.597, 5.548, 11.195], [3.48, 2.349, 11.459], [3.904, 11.055, 3.745], [0.319, 8.267, 6.364], [9.753, 3.846, 5.717]], "Ta": [[10.332, 1.102, 10.11], [1.298, 4.848, 8.617], [10.574, 3.068, 7.158], [1.334, 8.894, 7.991], [4.831, 8.577, 6.59], [5.819, 10.406, 4.2], [1.559, 0.999, 7.793], [6.206, 7.141, 3.916], [1.164, 6.248, 2.971], [10.866, 4.246, 0.271], [4.363, 8.286, 10.168], [8.058, 6.779, 11.053], [7.974, 7.424, 7.489], [3.374, 5.485, 5.486], [4.531, 1.873, 9.859], [2.701, 3.21, 1.365], [11.056, 11.188, 1.799], [2.15, 0.237, 3.502], [10.856, 0.081, 5.065], [5.133, 5.057, 8.419], [5.084, 6.036, 0.456], [11.446, 6.482, 6.407], [4.484, 2.238, 6.331], [7.989, 0.739, 3.211]]}}, "structure_relaxed_by_dft": {"cubic_cell_side_angstrom": 11.474, "positions_angstrom": {"Ba": [[3.607, 9.035, 1.949], [7.416, 3.764, 4.984], [7.526, 2.701, 0.102], [7.133, 10.147, 0.056], [11.276, 3.361, 3.551], [9.497, 8.015, 3.332], [0.128, 7.65, 11.079], [7.447, 0.167, 7.469]], "O": [[5.417, 10.221, 6.153], [8.531, 7.308, 9.28], [3.104, 4.399, 8.439], [11.347, 9.208, 9.097], [5.442, 3.447, 9.504], [2.636, 6.537, 4.267], [2.76, 1.838, 2.772], [3.584, 7.207, 0.19], [4.237, 4.361, 0.976], [7.833, 9.154, 7.496], [9.875, 10.614, 3.548], [11.423, 0.227, 0.084], [4.187, 6.31, 6.97], [4.709, 8.455, 4.48], [10.816, 9.332, 1.452], [5.064, 5.472, 4.516], [3.184, 3.514, 5.136], [10.767, 4.99, 7.872], [4.666, 6.044, 9.875], [9.337, 6.831, 6.382], [5.392, 6.813, 2.136], [0.778, 3.03, 8.022], [1.476, 7.731, 1.967], [0.96, 3.064, 0.813], [2.647, 1.136, 5.914], [2.198, 4.593, 2.524], [9.803, 10.905, 6.463], [6.46, 7.357, 5.976], [6.836, 5.207, 0.151], [11.396, 5.536, 1.602], [1.461, 5.225, 6.281], [0.234, 0.977, 3.21], [4.928, 1.409, 7.746], [10.22, 2.742, 10.401], [8.768, 2.602, 7.452], [2.658, 1.349, 8.853], [9.263, 1.568, 4.426], [5.188, 3.835, 6.719], [1.571, 10.676, 7.625], [2.917, 8.673, 6.693], [6.782, 5.744, 8.073], [7.734, 6.091, 3.755], [8.713, 7.817, 0.706], [5.565, 1.637, 4.934], [7.303, 2.29, 2.7], [6.224, 7.616, 10.999], [9.734, 3.385, 1.487], [9.111, 0.387, 1.516], [4.542, 9.716, 11.018], [7.404, 11.189, 4.776], [6.402, 11.133, 2.486], [0.93, 10.875, 5.016], [5.776, 0.786, 10.347], [8.684, 0.289, 10.046], [2.525, 8.449, 9.384], [1.595, 10.645, 2.289], [0.942, 6.733, 8.18], [11.401, 6.316, 4.334], [0.824, 4.933, 10.358], [11.433, 1.782, 6.038], [11.169, 0.797, 8.474], [6.93, 8.79, 3.531], [5.247, 8.433, 8.385], [9.515, 5.407, 10.995], [3.478, 2.175, 11.305], [3.897, 10.927, 3.836], [0.193, 8.159, 6.327], [10.105, 4.284, 5.582]], "Ta": [[10.394, 0.904, 10.133], [1.293, 4.836, 8.566], [10.423, 3.206, 7.055], [1.191, 8.805, 7.928], [4.705, 8.478, 6.528], [5.844, 10.279, 4.197], [1.435, 1.028, 7.511], [6.145, 6.965, 3.945], [1.26, 6.221, 2.909], [10.812, 4.19, 0.262], [4.274, 8.197, 10.06], [8.003, 6.677, 10.968], [7.865, 7.385, 7.43], [3.373, 5.331, 5.499], [4.465, 1.812, 9.649], [2.737, 3.078, 1.361], [11.026, 11.068, 1.869], [2.142, 0.212, 3.761], [10.587, 0.166, 5.07], [5.094, 4.996, 8.324], [5.051, 5.949, 0.466], [11.252, 6.329, 6.339], [4.332, 2.181, 6.089], [8.047, 0.693, 3.119]]}}, "run_times": ["melt and quench on the learned potential PET-MAD-S 1.6 (with VASP's single points, to correct its pressure), 6 runs (100 atoms): 7,286 to 10,994 s each on 4 vCPUs (AMD EPYC).", "r²SCAN+rVV10 relaxation in VASP, 6 runs (100 atoms): 743 to 3,714 s each on 16 vCPUs (AMD EPYC, Intel Xeon).", "r²SCAN response to a field in VASP, 4 runs (100 atoms): 1,160 to 3,795 s each on 16 vCPUs (AMD EPYC, Intel Xeon).", "r²SCAN+rVV10 force constants in VASP, 4 runs (100 atoms): 911 to 1,500 s each on 16 vCPUs (AMD EPYC, Intel Xeon).", "r²SCAN+rVV10 elastic constants in VASP, 6 runs (100 atoms): 842 to 1,855 s each on 16 vCPUs (AMD EPYC, Intel Xeon).", "HSE06 levels in VASP, 4 runs (100 atoms): 293 to 529 s each on 16 vCPUs (AMD EPYC, Intel Xeon).", "r²SCAN optical spectrum in VASP, 4 runs (100 atoms): 1,030 to 1,357 s each on 16 vCPUs (AMD EPYC)."]}